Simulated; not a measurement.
{"formula": "CsBiNb2O7", "space_group": "Pmc2_1", "property": "quasiparticle band gap", "method": {"name": "G₀W₀ from r²SCAN, without phonons or spin–orbit coupling, but for the values that name the coupling", "program": "dft", "known_error": "In our tests on 47 oxides of early transition metals, G₀W₀ from r²SCAN was nearly always too wide: by 0.3 eV on average against ten band gaps, and by 1.2 against 37 edges of absorption. With Ti, V or Cr that is probably partly because our basis is incomplete."}, "notes": ["For the gap with spin–orbit coupling, each band edge is moved as the coupling moves it in r²SCAN.", "Excitons absorb light below this gap: by some tens of meV in a covalent semiconductor, by up to several tenths of an eV in an oxide, and by 1 to 4 eV where molecular ions or separate groups, such as NO₂⁻ or VO₄³⁻, hold them.", "The DFT code gives the quasiparticle levels, and our own scripts extrapolate them in plane waves and k-points and interpolate them onto a denser mesh of k-points.", "Coordinates of k are in the reciprocal axes of the conventional cell."], "values": {"band_gap_eV": 4.34, "gap_type": "indirect, but nearly direct", "valence_top_at": "near k = (0, 0.26, 0)", "conduction_bottom_at": "zone-boundary point k = (0.5, 0, 0)", "least_direct_gap_eV": 4.43, "least_direct_gap_at": "Γ", "numerical_error_eV": 0.1, "quasiparticle_weight_at_valence_top": 0.76, "quasiparticle_weight_at_conduction_bottom": 0.79, "gap_between_the_same_states_in_r²SCAN_eV": 3.05, "gap_between_the_same_states_with_bare_exchange_eV": 12.9, "band_gap_with_spin_orbit_eV": 4.33, "gap_type_with_spin_orbit": "indirect", "least_direct_gap_with_spin_orbit_eV": 4.43}, "structure": {"cell": {"a": 11.539, "b": 5.417, "c": 5.495}, "sites": [["Cs", "2a", 0, 0.2426, 0], ["Bi", "2b", 0.5, 0.223, 0.0585], ["Nb", "4c", 0.2932, 0.2543, 0.4933], ["O", "2b", 0.5, 0.1773, 0.4547], ["O", "4c", 0.1409, 0.2752, 0.4968], ["O", "4c", 0.3169, 0.0547, 0.1737], ["O", "4c", 0.3409, 0.4664, 0.7626]], "relaxed_in": "r²SCAN", "starting_structure": "a calculated one from the Materials Project"}, "ground_state": {"method": "r²SCAN", "program": "dft", "energy_above_hull_meV_per_atom": 0, "band_gap_eV": 3.05, "band_gap_with_spin_orbit_eV": 3.04, "magnetic_order": "none"}, "notes_on_the_results": {"notes": ["On 18 k-points, with the screening and the empty bands cut off at 100 eV, G₀W₀'s gap is an unconverged 4.13 eV. Extrapolating the mesh, from 8 and 18 points, changes that by −0.03 eV. Extrapolating the basis, by runs with harder PAW files and cutoffs of up to 260 eV on a coarser mesh, and by a remainder that is fitted to higher cutoffs in small cells, changes it by +0.25 eV. An edge lies between the mesh's points, where the correction is interpolated. The numerical error is about ±0.10 eV, mostly from the basis.", "Spin–orbit coupling changes r²SCAN's gap by under 0.02 eV."]}, "run_times": {"this_property": ["G₀W₀@r²SCAN quasiparticle energies with their ground state, 4 runs (22 atoms): from 31 s (2 k-points, 872 bands, 100 eV screening cutoff) to 4.2 min (2 k-points, 1,753 bands, 165 eV screening cutoff) on 4 vCPUs (Intel Xeon), summing to 10 min.", "G₀W₀@r²SCAN quasiparticle energies with their ground state, 2 runs (22 atoms): 2.6 min (18 k-points, 872 bands, 100 eV screening cutoff) and 3.0 min (2 k-points, 3,370 bands, 260 eV screening cutoff) on 16 vCPUs (Intel Xeon).", "r²SCAN single point with band energies, 2 runs (22 atoms, 36 k-points): 28 s (bands at 2 k-points) and 29 s (bands at 6 k-points) on 4 vCPUs (Intel Xeon).", "r²SCAN+SOC single point with band energies (22 atoms, 36 k-points, with a search for the band edges over many further k-points): 48 s on 16 vCPUs (Intel Xeon).", "Together these used 2.4 vCPU-hours."]}}